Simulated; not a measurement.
{"formula": "YF3", "space_group": "P6_3/mmc", "property": "lattice thermal conductivity", "of": {"temperature_K": 300}, "method": {"name": "harmonic phonons by finite displacements in r²SCAN", "program": "Our DFT code for the forces and phonopy 4.13 for the interpolation, with our own scripts for the force constants and sums", "known_error": "In our tests of r²SCAN, 11 of 136 crystals with a measured structure had an imaginary mode, and in 7 crystals whose lowest mode was at 20i to 73i cm⁻¹, VASP's lay within 9 cm⁻¹ of it."}, "notes": ["The remaining notes are on the crystal's structure and ground state.", "The gap of a halide in r²SCAN is typically 25 to 35% too narrow, by our tests."], "caution": "Some of these results are doubtful; see the notes after them.", "values": {"conductivity_W_per_m_K": null}, "structure": {"cell": {"a": 3.921, "c": 6.934}, "sites": [["Y", "2c", "1/3", "2/3", 0.25], ["F", "2b", 0, 0, 0.25], ["F", "4f", "1/3", "2/3", 0.5772]], "relaxed_in": "r²SCAN", "starting_structure": "a calculated one from the Open Quantum Materials Database"}, "ground_state": {"method": "r²SCAN", "program": "our DFT code", "energy_above_hull_meV_per_atom": 67, "magnetic_order": "none"}, "notes_on_the_results": {"notes": ["No conductivity was calculated, since the Boltzmann equation needs every phonon to be real.", "There are imaginary modes at 5 of the 8 wavevectors that were calculated. The lowest calculated mode is 142i cm⁻¹ at K. It has 100% of its kinetic energy on F. F moves furthest. So the crystal would distort at 0 K, unless zero-point motion prevents it. Heat can make such a structure stable, which harmonic phonons can't show.", "The remaining notes are on the crystal's structure and ground state.", "The crystal lies 67 meV per atom above another structure of this formula, a measured one (COD 4124705) in space group Pnma."]}, "run_times": {"this_property": ["Our DFT code, r²SCAN single point, 17 runs: from 6 s (8 atoms, 144 k-points) to 28 s (16 atoms, 72 k-points) on 4 vCPUs (Intel Xeon), summing to 5.8 min.", "Our DFT code, r²SCAN single point, 13 runs: from 7 s (24 atoms, 48 k-points) to 50 s (48 atoms, 24 k-points) on 16 vCPUs, summing to 4.2 min.", "Our DFT code, r²SCAN DFPT permittivity and Born charges with their ground state (8 atoms, 144 k-points, further k-points of its own for the field's response): 14 s on 4 vCPUs (Intel Xeon).", "phonopy, phonon spectrum and thermal properties from given force constants (8 atoms): 4 s on 4 vCPUs (AMD EPYC).", "phonopy, phonon density of states from given force constants (8 atoms): 3 s on 4 vCPUs (AMD EPYC).", "Together these used 91 vCPU-minutes."]}}